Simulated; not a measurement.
{"series": "on hydroxylated bixbyite In₂O₃(111), with 3.4 bridging OH per nm²: InL binds at O–H and loses L as HL", "what_changes": "the ligand L", "about": "These values are gathered from the members' own records, and the series may have further members that aren't given here. A pair of members is compared in the methods that have both. The methods disagree on it if two put it in opposite orders, each by more than any stated margin, and it's otherwise too close to tell if one is within that margin. Signs are counted likewise. A percentage is null where the mean size is within the margin. Agreement between methods doesn't show that they're right.", "quantities": [{"quantity": "the saddle's energy from the gas, in eV", "methods_and_checks": ["Plane-wave PAW DFT on slabs in the DFT code, with no zero-point terms. A learned potential proposed the structures, r²SCAN+rVV10 converged them, and any other method is a single point on those. This sort of step missed our check against measurements. Against 4 measured apparent activation energies, of silanes with silica's OH and of water with Al–CH₃, with zero-point terms added, r²SCAN+rVV10 was off by 0.27 eV on average (31% of their mean size), and too low in 2. On the same structures the error was 0.26 eV (30%) in HSE06-D3(BJ), 0.28 eV (33%) in rev-vdW-DF2, 0.48 eV (56%) in RPBE. Of 5 differences over 0.3 eV between those cases, r²SCAN+rVV10 had the right sign in 3, and was off by 0.45 eV (55%) on average. One reference was measured in supercritical CO₂, and one is our slope through two measured rates. No barrier of a metal precursor, or on a nitride, was checked. As a rough test of energies, one molecule's ligand exchanges in r²SCAN+rVV10 released this share of a whole cycle's measured heat, which includes the film's condensation: 72% for Al₂O₃. RPBE has no dispersion term, so can put a state that dispersion binds, as it does a large adsorbed molecule, far too high. The methods' agreement is therefore also counted without it."], "members": [{"member": "Cp", "note": "Its own record lists a doubt.", "r²SCAN+rVV10": -0.01, "HSE06-D3(BJ)": 0.03, "rev-vdW-DF2": -0.08, "RPBE": 0.81}, {"member": "EtCp", "note": "Its own record lists a doubt. Its path starts with a bond already parted, so its barrier may be only a later part's.", "r²SCAN+rVV10": -0.31, "HSE06-D3(BJ)": -0.33, "rev-vdW-DF2": -0.23, "RPBE": 1.07}], "agreement": {"margin": 0.03, "all methods but RPBE": {"on_each_member's_sign": {"agree": 1, "disagree": 0, "too_close_to_tell": 1}, "on_each_pair's_order": {"agree": 1, "disagree": 0}}, "all methods": {"on_each_member's_sign": {"agree": 0, "disagree": 2}, "on_each_pair's_order": {"agree": 0, "disagree": 1}}, "HSE06-D3(BJ) against r²SCAN+rVV10": {"on_each_member's_sign": {"agree": 1, "disagree": 0, "too_close_to_tell": 1}, "on_each_pair's_order": {"agree": 1, "disagree": 0}, "mean_difference": 0.01, "mean_absolute_difference_as_percent_of_the_mean_size": 18.8, "mean_absolute_difference_in_changes_between_members_as_percent_of_their_mean_size": 20.0}, "rev-vdW-DF2 against r²SCAN+rVV10": {"on_each_member's_sign": {"agree": 1, "disagree": 0, "too_close_to_tell": 1}, "on_each_pair's_order": {"agree": 1, "disagree": 0}, "mean_difference": 0.005, "mean_absolute_difference_as_percent_of_the_mean_size": 46.9, "mean_absolute_difference_in_changes_between_members_as_percent_of_their_mean_size": 50.0}, "RPBE against r²SCAN+rVV10": {"on_each_member's_sign": {"agree": 0, "disagree": 1, "too_close_to_tell": 1}, "on_each_pair's_order": {"agree": 0, "disagree": 1}, "mean_difference": 1.1, "mean_absolute_difference_as_percent_of_the_mean_size": 687.5, "mean_absolute_difference_in_changes_between_members_as_percent_of_their_mean_size": 186.7}}}, {"quantity": "the reaction energy, in eV", "methods_and_checks": ["Plane-wave PAW DFT on slabs in the DFT code, with no zero-point terms. A learned potential proposed the structures, r²SCAN+rVV10 converged them, and any other method is a single point on those. This sort of step missed our check against measurements. Against 4 measured apparent activation energies, of silanes with silica's OH and of water with Al–CH₃, with zero-point terms added, r²SCAN+rVV10 was off by 0.27 eV on average (31% of their mean size), and too low in 2. On the same structures the error was 0.26 eV (30%) in HSE06-D3(BJ), 0.28 eV (33%) in rev-vdW-DF2, 0.48 eV (56%) in RPBE. Of 5 differences over 0.3 eV between those cases, r²SCAN+rVV10 had the right sign in 3, and was off by 0.45 eV (55%) on average. One reference was measured in supercritical CO₂, and one is our slope through two measured rates. No barrier of a metal precursor, or on a nitride, was checked. As a rough test of energies, one molecule's ligand exchanges in r²SCAN+rVV10 released this share of a whole cycle's measured heat, which includes the film's condensation: 72% for Al₂O₃. RPBE has no dispersion term, so can put a state that dispersion binds, as it does a large adsorbed molecule, far too high. The methods' agreement is therefore also counted without it."], "members": [{"member": "Cp", "note": "Its own record lists a doubt.", "r²SCAN+rVV10": -0.12, "HSE06-D3(BJ)": -0.15, "rev-vdW-DF2": -0.16, "RPBE": -0.03}, {"member": "EtCp", "note": "Its own record lists a doubt. Its path starts with a bond already parted, so its barrier may be only a later part's.", "r²SCAN+rVV10": -0.19, "HSE06-D3(BJ)": -0.23, "rev-vdW-DF2": -0.21, "RPBE": -0.1}], "agreement": {"margin": 0.03, "all methods but RPBE": {"on_each_member's_sign": {"agree": 2, "disagree": 0}, "on_each_pair's_order": {"agree": 1, "disagree": 0}}, "all methods": {"on_each_member's_sign": {"agree": 1, "disagree": 0, "too_close_to_tell": 1}, "on_each_pair's_order": {"agree": 1, "disagree": 0}}, "HSE06-D3(BJ) against r²SCAN+rVV10": {"on_each_member's_sign": {"agree": 2, "disagree": 0}, "on_each_pair's_order": {"agree": 1, "disagree": 0}, "mean_difference": -0.035, "mean_absolute_difference_as_percent_of_the_mean_size": 22.6, "mean_absolute_difference_in_changes_between_members_as_percent_of_their_mean_size": 14.3}, "rev-vdW-DF2 against r²SCAN+rVV10": {"on_each_member's_sign": {"agree": 2, "disagree": 0}, "on_each_pair's_order": {"agree": 1, "disagree": 0}, "mean_difference": -0.03, "mean_absolute_difference_as_percent_of_the_mean_size": 19.4, "mean_absolute_difference_in_changes_between_members_as_percent_of_their_mean_size": 28.6}, "RPBE against r²SCAN+rVV10": {"on_each_member's_sign": {"agree": 1, "disagree": 0, "too_close_to_tell": 1}, "on_each_pair's_order": {"agree": 1, "disagree": 0}, "mean_difference": 0.09, "mean_absolute_difference_as_percent_of_the_mean_size": 58.1, "mean_absolute_difference_in_changes_between_members_as_percent_of_their_mean_size": 0.0}}}]}